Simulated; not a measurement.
{"formula": "GaAl3Sb4", "space_group": "P-43m", "property": "surface energy and band edges", "of": {"face": "(1 0 0)", "terminations": ["GaAl, with 2 Sb at 1.53 Å beneath it as cut", "2 Sb, with 2 Al at 1.54 Å beneath it as cut"]}, "method": {"name": "r²SCAN+rVV10 on a slab", "program": "dft"}, "notes": ["The cut breaks 5.3 Al–Sb (2.66 Å) and 5.3 Ga–Sb (2.65 Å) bonds per nm², for the two new faces together.", "The slab's two sides differ, so its energy and stress are their means, and any pair of numbers is in the order of the terminations.", "The slab is bare and stoichiometric. A learned potential (PET-OMat) chose its cut.", "The values leave out spin–orbit coupling.", "The remaining notes are on the crystal's structure and ground state.", "Without spin–orbit coupling, a narrow gap in r²SCAN+rVV10 of a compound of Sb, Te, Hg or Tl can be too wide as well as too narrow.", "With spin–orbit coupling a gap in r²SCAN+rVV10 is usually too narrow, so it needn't be nearer the real one than the gap without."], "caution": "Some of these results are doubtful; see the notes after them.", "structure": {"cell": {"a": 6.146}, "sites": [["Ga", "1a", 0, 0, 0], ["Al", "3c", 0, 0.5, 0.5], ["Sb", "4e", 0.2494, 0.2494, 0.2494]], "relaxed_in": "r²SCAN+rVV10", "starting_structure": "an ordered model of a disordered alloy, made by putting other elements into a structure from the Materials Project or the Crystallography Open Database and relaxing it with the learned potential PET-OMat", "slab": {"atoms": 64, "thickness_A": 24.6, "surface_cell": {"a": 8.69, "b": 8.69, "gamma": 90.0}}}, "values": {"mean_surface_energy_J_per_m2": null, "ionisation_energy_eV": null, "electron_affinity_eV": null}, "ground_state": {"method": "r²SCAN+rVV10", "program": "dft", "energy_above_hull_meV_per_atom": 2, "magnetic_order": "none"}, "notes_on_the_results": {"notes": ["As cut, the slab has an electric field inside, from a polar cut or from charge that passes between its sides, and it wasn't relaxed. Another termination of this face needn't have one. Such a field tilts a slab's levels, and makes its energy depend on its thickness. So its figures are unreliable, and none is given as a value."], "on_the_method": {"known_error": "None applies, since it gives no value."}}, "run_times": {"this_property": ["The learned potential PET-OMat, first guess at the structure, which DFT may not use (8 atoms): 8 s on 4 vCPUs (AMD EPYC).", "The learned potential PET-OMat, screening and relaxations of candidate slabs, 3 runs (at most 128 atoms): from 64 s (1 face) to 2.5 min (9 faces) on 16 vCPUs (Intel Xeon), summing to 4.9 min.", "r²SCAN+rVV10 single point, 18 runs: from 15 s (24 atoms, 20 k-points, cell with vacuum) to 2.1 min (48 atoms, 36 k-points, cell with vacuum) on 16 vCPUs (AMD EPYC), summing to 15 min.", "r²SCAN+rVV10 single point, 6 runs: from 12 s (8 atoms, 160 k-points) to 47 s (8 atoms, 864 k-points) on 4 vCPUs (AMD EPYC), summing to 2.4 min.", "r²SCAN+rVV10 relaxation in a fixed cell, 8 runs (cell with vacuum): from 19 s (24 atoms, 12 k-points, 4 steps) to 3.0 min (64 atoms, 4 k-points, 18 steps) on 16 vCPUs (AMD EPYC), summing to 11 min.", "r²SCAN+rVV10 single point with band energies, 4 runs (cell with vacuum): from 60 s (40 atoms, 20 k-points, bands at 16 k-points) to 3.7 min (96 atoms, 9 k-points, bands at 12 k-points) on 16 vCPUs (AMD EPYC), summing to 9.1 min.", "r²SCAN+rVV10 single point with band energies, 2 runs (8 atoms, bands at 1 k-point): 6 s (54 k-points) and 7 s (5×5×5 k-mesh) on 4 vCPUs (AMD EPYC).", "HSE06 single point (8 atoms, 54 k-points): 10 s on 16 vCPUs (AMD EPYC).", "HSE06 single point, 3 runs (6 k-points, cell with vacuum): from 5.0 min (24 atoms) to 46 min (48 atoms) on 16 vCPUs (AMD EPYC), summing to 90 min.", "HSE06 single point (64 atoms, 4 k-points, cell with vacuum): 91 min on 32 vCPUs (Intel Xeon).", "Together these used 83 vCPU-hours.", "These runs were for 6 cuts of its faces together."]}}